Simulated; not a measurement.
{"formula": "NbMn4Ni15", "space_group": "P4/mmm", "property": "plasma frequency and Fermi velocity", "method": {"name": "r²SCAN", "program": "The DFT code and BoltzTraP2 26.3.1", "known_error": "In our tests on 28 metals, its plasma frequencies missed the measured ones by 13% in the median and were mostly too high, most of all in the magnets Fe and FeSn, at 1.7 and 2.6 times the measured."}, "notes": ["BoltzTraP2 interpolated the bands from 255 irreducible k-points. The sums over the Fermi surface are at 300 K, without spin–orbit coupling. The plasma frequency is Drude's, unscreened. All electrons are taken to have one mean free path λ, which isn't calculated. Correlations that make electrons heavier are left out.", "These are the figures of the magnetic order that is given, and can change much with that order.", "The remaining notes are on the crystal's structure and ground state.", "r²SCAN can give a metal moments that are too large, or that the real one lacks, and can choose the wrong order."], "caution": "The crystal's structure or ground state is in some doubt; see the notes after the results.", "values": {"plasma_frequency_eV": 3.04, "rms_fermi_velocity_1e5_m_per_s": 2.94, "resistivity_times_mean_free_path_1e-16_ohm_m2": 19.2, "lowest_plasma_frequency_eV": 2.2, "highest_plasma_frequency_eV": 3.39, "resistivity_times_mean_free_path_along_best_axis_1e-16_ohm_m2": 15.6, "resistivity_times_mean_free_path_along_worst_axis_1e-16_ohm_m2": 35.5, "spin_polarisation_of_current_percent": 12}, "structure": {"cell": {"a": 3.576, "c": 17.782}, "sites": [["Nb", "1a", 0, 0, 0], ["Mn", "2g", 0, 0, 0.205], ["Mn", "2g", 0, 0, 0.4014], ["Ni", "1c", 0.5, 0.5, 0], ["Ni", "2e", 0, 0.5, 0.5], ["Ni", "2h", 0.5, 0.5, 0.2018], ["Ni", "2h", 0.5, 0.5, 0.4009], ["Ni", "4i", 0, 0.5, 0.1027], ["Ni", "4i", 0, 0.5, 0.3023]], "relaxed_in": "r²SCAN", "starting_structure": "a calculated one from the Alexandria database"}, "ground_state": {"method": "r²SCAN", "program": "dft", "energy_above_hull_meV_per_atom": 9, "magnetic_order": "ferromagnetic", "kind_of_order_is_decided_in_this_method": false}, "notes_on_the_results": {"notes": ["The plasma frequency is 3.39 eV in the ab plane and 2.20 along c, with a root mean square of 3.04.", "The resistivity times λ is 15.6 × 10⁻¹⁶ Ω m² in the ab plane and 35.5 along c, with a harmonic mean of 19.2.", "The mean plasma frequency is 2.27 eV for the majority spin and 2.02 eV for the minority spin, which add in squares. In these sums the two spins have 0.15 and 0.32 states per eV and atom, with root-mean-square velocities of 3.91 and 2.37 × 10⁵ m/s. With one relaxation time, the current's spin polarisation is 12%, in favour of the majority spin.", "The remaining notes are on the crystal's structure and ground state.", "The magnetic order is undecided, since the lowest states are too close to rank with confidence."]}, "run_times": {"this_property": ["r²SCAN single point with band energies, 8 runs (20 atoms, 968 k-points, spin-polarised): from 87 s (bands at 45 k-points) to 3.1 min (bands at 160 k-points) on 16 vCPUs (Intel Xeon), summing to 18 min.", "BoltzTraP2, band interpolation and Boltzmann transport, 3 runs (20 atoms, 31 bands): from 7 s (108 irreducible k-points) to 13 s (255 irreducible k-points) on 4 vCPUs (AMD EPYC), summing to 28 s.", "Together these used 4.8 vCPU-hours."]}}